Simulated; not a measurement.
{"formula": "Ca2Mg3In5", "space_group": "Ibam", "property": "Bader charges", "method": {"name": "r²SCAN, with Bader's analysis of the density", "program": "our DFT code", "known_error": "In our tests on over 100 crystals, our DFT code's and VASP's mean charges of an element differed by 0.01 e in the median, and by about 0.3 e at most, in perchlorates, where our DFT code's match a calculation with all the electrons."}, "notes": ["Sites are numbered by element in the order of the structure's list, and are given only where an element's atoms differ by 0.05 e or more.", "A Bader charge is not an oxidation state: in a salt it's usually smaller, and in an alloy it also counts how the atoms share the space.", "Our own script averages the atoms' charges, and gives any maximum of the density on a bond between two like atoms of a non-metal or metalloid to those atoms.", "Electrons between the atoms, as in an electride, count as an atom's unless the density has a maximum there."], "structure": {"cell": {"a": 12.804, "b": 12.923, "c": 6.423}, "sites": [["Ca", "8j", 0.1264, 0.2472, 0], ["Mg", "4a", 0, 0, 0.25], ["Mg", "8j", 0.1235, 0.6392, 0], ["In", "4b", 0.5, 0, 0.25], ["In", "8f", 0.246, 0, 0.25], ["In", "8j", 0.1223, 0.8523, 0]], "relaxed_in": "r²SCAN", "starting_structure": "a calculated one from the Alexandria database"}, "values": {"mean_charges_e": {"Ca": 1.38, "Mg": 1.34, "In": -1.36}, "charges_of_unlike_sites_e": {"Mg1": 1.42, "Mg2": 1.3, "In1": -1.4, "In2": -0.82, "In3": -1.87}, "mean_basin_volumes_Å3": {"Ca": 17.4, "Mg": 9.3, "In": 40.6}}, "ground_state": {"method": "r²SCAN", "program": "our DFT code", "energy_above_hull_meV_per_atom": 101, "magnetic_order": "none"}, "run_times": {"this_property": ["Our DFT code, r²SCAN single point with Bader charges (20 atoms, 160 k-points): 23 s on 16 vCPUs (Intel Xeon)."]}}